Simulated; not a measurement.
{"formula": "Sc4Ir3Pt", "space_group": "R-3m", "property": "Mössbauer parameters", "of": {"nucleus": "193Ir"}, "method": {"name": "r²SCAN", "program": "dft", "known_error": "These runs use's own PAW data, which differ from the ground state's."}, "notes": ["Spin–orbit coupling is left out, which can move the gradients at and beside Ir and Pt. In our tests it moved some heavy elements' by next to nothing, and Bi's in Bi₂Se₃ by over half."], "structure": {"cell": {"a": 4.57, "c": 22.381}, "sites": [["Sc", "6c", 0, 0, 0.124], ["Sc", "6c", 0, 0, 0.374], ["Ir", "3a", 0, 0, 0], ["Ir", "6c", 0, 0, 0.2502], ["Pt", "3b", 0, 0, 0.5]], "relaxed_in": "r²SCAN", "starting_structure": "a calculated one from the Alexandria database"}, "values": {"sites": {"Ir1": {"isomer_shift_mm_per_s": 1.16, "quadrupole_splitting_mm_per_s": 0.15, "Vzz_1e21_V_per_m2": 0.99, "asymmetry": 0, "Vzz_axis": "along c (towards a neighbouring Sc)"}, "Ir2": {"isomer_shift_mm_per_s": 1.43, "quadrupole_splitting_mm_per_s": -0.02, "Vzz_1e21_V_per_m2": -0.109, "asymmetry": 0, "Vzz_axis": "along c (towards a neighbouring Sc)"}}, "mean_isomer_shift_mm_per_s": 1.34}, "ground_state": {"method": "r²SCAN", "program": "dft", "energy_above_hull_meV_per_atom": 29, "magnetic_order": "none"}, "notes_on_the_results": {"notes": ["The parameters are for atoms at rest. Velocities are for the γ ray of 73 keV. The splitting has the sign of eQVzz, for the ground level's tabulated quadrupole moment Q of +751 mb (Stone, IAEA, INDC(NDS)-0833, 2021). A site's number counts its element's sites in the structure's order.", "By Löwdin's projections in the DFT code, Ir1's d orbitals hold 8.16 electrons, and dxy + dx²−y² − (dxz + dyz)/2 − dz² is +0.01, with z along the axis of Vzz; Ir2's d orbitals hold 8.15 electrons, and dxy + dx²−y² − (dxz + dyz)/2 − dz² is 0.00, with z along the axis of Vzz. These counts move charge from anions to cations, so they compare only between sites with like neighbours, and to about 0.03 electron. A positive imbalance makes Vzz more positive, but uneven p orbitals, which aren't counted, often outweigh it.", "The isomer shift is against Ir metal, from the density at the nucleus by a straight line that is fitted to the measured shifts of 7 sites. So few sites make the known error itself unsure, and five of them are complex ions, which we calculated in salts of our own choice.", "The remaining notes are on the crystal's structure and ground state.", "Another structure of this formula, one built by analogy with a form of Sc₄OsIr₃, in space group P4/mmm, lies 19 meV per atom below the crystal."]}, "run_times": {"this_property": ["r²SCAN single point with electric field gradients (8 atoms, 2,916 k-points): 2.1 min on 4 vCPUs (Intel Xeon).", "r²SCAN single point with electric field gradients on a coarser k-mesh as a check (8 atoms, 1,372 k-points): 30 s on 4 vCPUs (Intel Xeon).", "r²SCAN single point (8 atoms, 864 k-points): 27 s on 4 vCPUs (Intel Xeon).", "Together these used 12 vCPU-minutes."]}}